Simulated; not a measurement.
{"formula": "Hf2RuAu", "space_group": "P4/mmm", "property": "Mössbauer parameters", "of": {"nucleus": "197Au"}, "method": {"name": "r²SCAN", "program": "dft", "known_error": "Those of linear gold(I) were 11 to 38% too small, and those of square-planar gold(III) up to 1.9 mm/s off, most of all where the measured one is near zero."}, "notes": ["Spin–orbit coupling is left out, which can move the gradients at and beside Hf and Au. In our tests it moved some heavy elements' by next to nothing, and Bi's in Bi₂Se₃ by over half.", "The line was fitted to shifts from −1.47 to +2.45 mm/s, so one outside that range may be further off."], "values": {"sites": {"Au": {"isomer_shift_mm_per_s": null, "quadrupole_splitting_mm_per_s": 0.03, "Vzz_1e21_V_per_m2": 0.26, "asymmetry": 0, "Vzz_axis": "along c"}}}, "structure": {"cell": {"a": 3.208, "c": 7.065}, "sites": [["Hf", "2g", 0, 0, 0.232], ["Ru", "1c", 0.5, 0.5, 0], ["Au", "1d", 0.5, 0.5, 0.5]], "relaxed_in": "r²SCAN", "starting_structure": "a calculated one from the Alexandria database"}, "ground_state": {"method": "r²SCAN", "program": "dft", "energy_above_hull_meV_per_atom": 101, "magnetic_order": "none"}, "notes_on_the_results": {"notes": ["The parameters are for atoms at rest. Velocities are for the γ ray of 77.3 keV. The splitting has the sign of eQVzz, for the ground level's tabulated quadrupole moment Q of +547 mb (Stone, IAEA, INDC(NDS)-0833, 2021).", "At Au the isomer shift comes out as +5.20 mm/s.", "By Löwdin's projections in the DFT code, Au's d orbitals hold 9.52 electrons, and dxy + dx²−y² − (dxz + dyz)/2 − dz² is +0.02, with z along the axis of Vzz. These counts move charge from anions to cations, so they compare only between sites with like neighbours, and to about 0.03 electron. A positive imbalance makes Vzz more positive, but uneven p orbitals, which aren't counted, often outweigh it.", "The isomer shift is against a source in Pt, from the density at the nucleus by a straight line that is fitted to the measured shifts of 12 sites. It misses those by nearly a fifth of their range, so the shift isn't given as a value."]}, "run_times": {"this_property": ["r²SCAN single point with electric field gradients (4 atoms, 13,750 k-points): 78 s on 4 vCPUs (Intel Xeon).", "r²SCAN single point with electric field gradients on a coarser k-mesh as a check (4 atoms, 5,184 k-points): 85 s on 4 vCPUs (Intel Xeon).", "r²SCAN single point (4 atoms, 2,890 k-points): 56 s on 4 vCPUs (Intel Xeon).", "Together these used 15 vCPU-minutes."]}}